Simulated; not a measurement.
{"formula": "HoPdAs", "space_group": "Pnma", "property": "band gap", "method": {"name": "HSE06, without phonons or spin–orbit coupling", "program": "our DFT code", "known_error": "In our tests HSE06 closed several narrow gaps, of up to 0.3 eV, and an optical one of 0.75 eV. A zero can also be false where the real crystal has a lower symmetry."}, "notes": ["The remaining notes are on the crystal's structure and ground state.", "Ho is calculated as trivalent, with its 4f electrons held in the core, so their moment and levels are left out. Its PAW file is pslibrary's, regenerated with an added f projector that was set by agreement with VASP."], "caution": "The crystal's structure or ground state is in some doubt; see the notes after the results.", "values": {"band_gap_eV": 0.0}, "structure": {"cell": {"a": 7.023, "b": 4.091, "c": 7.889}, "sites": [["Ho", "4c", 0.0325, 0.25, 0.1928], ["Pd", "4c", 0.1417, 0.25, 0.5632], ["As", "4c", 0.2456, 0.25, 0.8799]], "relaxed_in": "r²SCAN", "starting_structure": "a calculated one from the Materials Project"}, "ground_state": {"method": "r²SCAN", "program": "our DFT code", "energy_above_hull_meV_per_atom": 0, "band_gap_eV": 0.0, "magnetic_order_without_4f_moments": "none"}, "notes_on_the_results": {"notes": ["The bands touch, cross or nearly do, so any gap is under 0.05 eV.", "The band edges aren't followed once the gap has closed, so how far the bands overlap or have crossed is unknown.", "The remaining notes are on the crystal's structure and ground state.", "Learned potentials relaxed some other structures of this formula and put them higher, and DFT didn't calculate them, so one may still be lower.", "The ground state's bands, in r²SCAN, touch or overlap only slightly, and that functional can close a real gap."]}, "run_times": {"this_property": ["Our DFT code, HSE06 single point with band energies (12 atoms, 72 k-points, bands at 10 k-points): 3.9 min on 16 vCPUs (AMD EPYC)."]}}